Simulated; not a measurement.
{"formula": "LiAt·H2O", "space_group": "Pmma", "property": "relaxed structure and formation energy", "method": {"name": "r²SCAN+rVV10", "program": "our DFT code", "known_error": "On layered crystals in our tests, it missed measured formation enthalpies by 0.08 eV per atom and volumes by 1.9% on average."}, "notes": ["A learned potential took the relaxation's first steps, and DFT finished it. No distortion of lower symmetry was looked for, except any that an order of spins or orbitals brings, so the crystal may be unstable against one.", "The values with spin–orbit coupling rest on a further run, with no atom moved. All the others leave it out. In our tests on six compounds, our DFT code and VASP differed by 0.01 eV per atom on average in the coupling's effect on the formation energy.", "The hull is built from a list of measured and predicted phases of these elements, in the same method. Most of those were relaxed by a learned potential and then loosely by DFT, which in a few left the potential's cell as it was.", "The formation energy leaves out zero-point energy, which matters with so much hydrogen.", "Our list of phases has no other structure of this formula, so none was compared.", "Nearly all the compounds of At from which the hull is built are copies of like elements' compounds, so a missing competing phase is likelier than usual.", "Spin–orbit coupling, left out unless a result names it, is strong in At. In our r²SCAN tests it raised four astatides' formation energies by 0.2 eV per At atom, lowered KAtF₄'s by as much, and narrowed the astatides' gaps by up to 0.9 eV.", "Astatine has no stable isotope, so this crystal is radioactive.", "The gap in r²SCAN+rVV10 is typically 20 to 30% too narrow, by our tests.", "With spin–orbit coupling a gap in r²SCAN+rVV10 is usually too narrow, so it needn't be nearer the real one than the gap without."], "values": {"formation_energy_eV_per_atom": -1.148, "energy_above_hull_meV_per_atom": 0, "band_gap_eV": 3.11, "gap_is_direct": false, "least_direct_gap_eV": 3.35, "density_g_per_cm3": 4.79, "volume_Å3_per_atom": 16.27, "magnetic_order": "none", "formation_energy_with_spin_orbit_eV_per_atom": -1.103, "band_gap_with_spin_orbit_eV": 2.55, "least_direct_gap_with_spin_orbit_eV": 2.62, "dimensions_of_bonding": 2, "is_polar": false, "nearest_neighbours_Å": {"O–H": 0.98, "Li–O": 2.05, "H–At": 2.75}, "neighbours": {"Li": "2 O at 2.05 Å (180° apart) and 4 At at 3.12 Å [LiO₂At₄ octahedron, angles 85 to 95°]", "O": "2 H at 0.98 Å (103° apart) and 2 Li at 2.05 Å (Li–O–Li 102°)", "H": "1 O at 0.98 Å", "At": "2 H at 2.75 Å (64° apart) and 4 Li at 3.12 Å"}, "shortest_distances_of_other_pairs_Å": {"Li–Li": 3.19}, "lowest_mixture_of_other_formulas": [{"formula": "H2O", "space_group": "R-3", "share_of_atoms": 0.6, "formation_energy_eV_per_atom": -1.067, "structure_is_from": "the Materials Project"}, {"formula": "LiAt", "space_group": "P6_3/mmc", "share_of_atoms": 0.4, "formation_energy_eV_per_atom": -1.147, "structure_is_by_analogy": true}], "energy_above_that_mixture_meV_per_atom": -49}, "structure": {"cell": {"a": 6.39, "b": 4.431, "c": 5.748}, "sites": [["Li", "2a", 0, 0, 0], ["O", "2e", 0.25, 0, 0.2246], ["H", "4k", 0.25, 0.1727, 0.3305], ["At", "2f", 0.25, 0.5, 0.7372]], "relaxed_in": "r²SCAN+rVV10", "before_relaxation": {"source": "a guess, made by putting other elements into another crystal's structure, with its cell estimated from like compounds, by learned potentials and a fit to DFT's volumes", "space_group": "Pmma", "cell": {"a": 6.362, "b": 4.536, "c": 5.93}, "sites": [["Li", "2a", 0, 0, 0], ["O", "2e", 0.25, 0, 0.2149], ["H", "4k", 0.25, 0.1682, 0.3166], ["At", "2f", 0.25, 0.5, 0.7311]]}}, "notes_on_the_results": {"notes": ["The strongest bonds, judged by their lengths, form layers, and the shortest contact between those is H–At at 2.75 Å. Between atoms other than H it is O–At at 3.69 Å.", "The formation energy is relative to bcc Li, O₂ molecules, H₂ molecules and solid At₂ (a calculated form, as the solid has never been made).", "The relaxed crystal is itself among the listed phases, one built by analogy with a form of LiOH₂I.", "No moments survive from a start with parallel spins.", "The band gap is indirect, from the zone-boundary point k = (0.5, 0.5, 0.5) to Γ. The least direct gap lies at Γ. Here k is in the reciprocal axes of the conventional cell."]}, "run_times": {"relaxation_and_ground_state": ["The learned potential PET-MAD, first guess at the structure, which DFT may not use (10 atoms): 13 s on 4 vCPUs (AMD EPYC).", "Our DFT code, r²SCAN+rVV10 single point, 2 runs (10 atoms, 54 k-points): 11 s and 32 s (spin-polarised) on 4 vCPUs (Intel Xeon).", "Our DFT code, r²SCAN+rVV10 relaxation (10 atoms, 54 k-points, 30 steps): 3.9 min on 4 vCPUs (Intel Xeon).", "Our DFT code, r²SCAN+rVV10 relaxation (10 atoms, 240 k-points, 2 steps): 11 s on 16 vCPUs (Intel Xeon).", "Our DFT code, r²SCAN+rVV10 single point with band energies (10 atoms, 60 k-points, bands at 90 k-points): 9 s on 16 vCPUs (Intel Xeon).", "Our DFT code, r²SCAN+rVV10 single point with band energies (10 atoms, 60 k-points, bands at 22 k-points): 11 s on 4 vCPUs (Intel Xeon).", "Our DFT code, r²SCAN+rVV10+SOC single point with band energies, 2 runs (10 atoms, 54 k-points): 22 s (bands at 12 k-points) and 46 s (with a search for the band edges over many further k-points) on 16 vCPUs.", "Together these used 44 vCPU-minutes."]}}